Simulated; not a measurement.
{"formula": "CeOs4B4", "space_group": "P4_2/n", "property": "dielectric response", "method": {"name": "PBEsol+U (U = 4 eV on Ce) perturbation theory, at 0 K", "program": "dft", "known_error": "In our tests of PBEsol on magnetic insulators, nearly all with a U, the electronic permittivity was typically 17% above the measured one (17 crystals, whose mean errors ran from 5 to 40%), and the static one typically 15% off, mostly too high, and at worst by about 43% (19, many measured at room temperature)."}, "notes": ["The values leave out spin–orbit coupling.", "The remaining notes are on the crystal's structure and ground state.", "r²SCAN leaves the 4f electron of trivalent Ce at the Fermi level, which can make an insulator a metal. A partly filled 4f shell has several states in r²SCAN, and a calculation can end in one that is up to 0.1 eV per atom above the lowest.", "In our tests on intermetallic compounds and pnictides of trivalent Ce, HSE06 closed so narrow a gap in about half, and widened it in most others. So the gap in r²SCAN can be too wide as well as too narrow, and the crystal may be a metal.", "r²SCAN can choose the wrong magnetic order, or give one to a crystal that really has none."], "caution": "The crystal's structure or ground state is in some doubt; see the notes after the results.", "values": {"static_permittivity": null, "electronic_permittivity": null, "ionic_permittivity": null, "refractive_index": null, "principal_refractive_indices": null, "birefringence": null, "reflectance_below_the_gap": null, "electronic_polarisability_Å3_per_formula_unit": null, "static_permittivity_tensor": null, "electronic_permittivity_tensor": null, "born_charges_e": null, "infrared_active_frequencies_cm-1": null, "permittivity_that_each_adds": null, "other_optical_frequencies_cm-1": null, "highest_polar_longitudinal_frequency_cm-1": null}, "structure": {"origin_choice": 2, "cell": {"a": 7.551, "c": 3.998}, "sites": [["Ce", "2a", 0.25, 0.25, 0.25], ["Os", "8g", 0.1056, 0.6418, 0.1397], ["B", "8g", 0.0313, 0.9131, 0.1392]], "relaxed_in": "r²SCAN", "starting_structure": "a calculated one from the Materials Project"}, "ground_state": {"method": "r²SCAN", "program": "dft", "energy_above_hull_meV_per_atom": 0, "magnetic_order": "antiferromagnetic"}, "notes_on_the_results": {"notes": ["No permittivity is given. In r²SCAN the gap is under 0.3 eV, so the crystal was relaxed again in PBEsol+U, with a U of 4 eV on Ce. These results are for that crystal, and the structure that is given is the one from which it began. The new cell is the same size. In PBEsol+U the crystal has no gap, so it screens a steady field completely.", "The remaining notes are on the crystal's structure and ground state.", "DFT often gives a metal weak moments that the real one lacks, so this one's may not be real."]}, "run_times": {"this_property": ["r²SCAN+U single point, 3 runs (36 atoms, spin-polarised): from 37 s (3×3×3 k-mesh) to 4.5 min (256 k-points) on 16 vCPUs (Intel Xeon), summing to 6.0 min.", "r²SCAN+U search for the lowest filling of the orbitals (36 atoms, 2×2×2 k-mesh, spin-polarised, light settings): 1.8 min on 4 vCPUs (Intel Xeon).", "r²SCAN+U relaxation (36 atoms, 96 k-points, spin-polarised, 6 steps): 5.5 min on 16 vCPUs (Intel Xeon).", "PBEsol+U single point, 2 runs (36 atoms, 3×3×3 k-mesh, spin-polarised): 88 s to 2.0 min each on 4 vCPUs (Intel Xeon).", "PBEsol+U single point (36 atoms, 256 k-points, spin-polarised): 2.3 min on 16 vCPUs (Intel Xeon).", "PBEsol+U search for the lowest filling of the orbitals (36 atoms, 2×2×2 k-mesh, spin-polarised, light settings): 3.9 min on 4 vCPUs (Intel Xeon).", "PBEsol+U relaxation (36 atoms, 96 k-points, spin-polarised, 6 steps): 3.2 min on 16 vCPUs (Intel Xeon).", "PBEsol+U single point with band energies (36 atoms, 256 k-points, bands at 89 k-points, spin-polarised): 3.3 min on 16 vCPUs (Intel Xeon).", "Together these used 6.0 vCPU-hours."]}}